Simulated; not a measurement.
{"material": "amorphous SiO₂/largely crystalline HfO₂ with an oxide layer of 50% Lu and 50% Yb", "family": "dipole layers between amorphous silica and largely crystalline hafnia", "design": {"dopant": "Lu", "codopant": "Yb", "share": 50}, "added_cations_1e14_per_cm2": {"Lu": 3.63, "Yb": 3.63}, "method": "Learned potentials made this structure. NEP89 quenched the two films, and PET-MAD relaxed them, and then, with every mass set to 25 u, melted the middle of the stack at 5000 K, held it at 3200 K for 4.5 ps, cooled it to 1400 K in 9 ps and then to 100 K, and relaxed it. r²SCAN in VASP at 420 eV (PAW, Γ point, dipole correction) then relaxed it for up to 12 steps, towards 0.12 eV/Å. Atoms tagged 0 stayed where the potentials put them, and those tagged 2 moved as one body. A threshold shift is the vacuum step of a blank, which is the same stack with a layer of HfO₂, less this stack's. The learned potential is poor for open 4f shells, so it melted Lu in place of Yb, and only the DFT relaxation tells the two apart. There Yb is trivalent, with its 4f electrons held in the core, so their levels are left out of the gap. Our DFT code has no PAW file of Eu, Gd or Yb with 4f in the core, so VASP calculated these cells. The undoped ones are our DFT code's.", "check_against_measurements": "This method missed its check: for six elements, differences between mean shifts were 0.32 V off, where 0.25 was allowed and predicting no change gives 0.44. That supports a large change's direction, and not its size. The other quantities are unchecked. No measured shift was compared for Lu. No measured shift was compared for Yb.", "limits": "There is no silicon channel, gate metal or fixed charge, and the layer was put at the interface by hand. The potentials have no explicit long-range electrostatics. PET-MAD's energies favour large dipoles more than r²SCAN's do, so it probably exaggerates differences between layers. The slab's free faces can set its gap. The melt's height is fixed by an assumed volume for each oxide, which the added thickness mostly repeats.", "note": "This is one small glass. Its step scatters from glass to glass by 0.6 to 1.2 V, depending on the layer, so only the mean of many is a prediction. A state's shares are of its weight inside VASP's PAW spheres, and another division would give other shares.", "zero_of_the_shifts": "The blank only adds HfO₂ to HfO₂, which should shift nothing, yet its vacuum step lies 0.26 ± 0.05 V from that of the stack with no layer, for an unknown cause. So the zero of these shifts is unsure by about that much, and those from the blank were mostly more negative than the measured ones.", "threshold_shift_of_all_cells_V": {"mean": -0.288, "standard_error": 0.083, "cells": 128, "mean_from_the_stack_with_no_layer": -0.023}, "r2SCAN": {"vacuum_step_hafnia_less_silica_eV": -2.278, "slab_gap_eV": 3.513, "highest_filled_state_shares": {"O": 0.97, "Si": 0.0, "Hf": 0.0, "Lu": 0.02, "Yb": 0.0}, "lowest_empty_state_shares": {"O": 0.14, "Si": 0.0, "Hf": 0.85, "Lu": 0.0, "Yb": 0.0}, "threshold_shift_V": 0.437, "largest_force_left_eV_per_angstrom": 0.64, "dopants": {"Lu": {"effective_coordination_number": 4.54, "oxygen_bond_angstrom": 2.133, "share_of_its_oxygens_on_Si": 0.65, "share_of_its_oxygens_on_Hf": 0.35}, "Yb": {"effective_coordination_number": 5.39, "oxygen_bond_angstrom": 2.208, "share_of_its_oxygens_on_Si": 0.3, "share_of_its_oxygens_on_Hf": 0.65}}, "Si_O_Si_bridges": 41, "oxygens_on_one_Si": 14, "O_O_bonds": 0}, "structure_from_the_learned_potentials": {"cell_angstrom": [10.5, 10.5, 29.0], "elements": "O Si O Si O O Si Si O Si O Si O O O O Si O O O O Si Si O O O Si O O O O O Si O O O O Si O O O O Si O O Si Si Si O O O Si O O Si O O O O O O Si Si O O O O O Si Si Si Si O Hf O O Hf O O O Hf Hf O O O Hf O Hf O Hf O O Hf O O O O Hf O O O O O Hf Hf O O Hf Hf O O Hf Hf O Hf O O Hf O O O O O O O O Hf O Hf O Hf O O O O O O Hf O O O Hf Hf Hf O O Lu O O Lu Yb O Yb O Lu O O O Lu O Yb O Yb O", "tags": "00111000011111000101011110011001010101110110101111110011011000000000001111222222211212111121222212111111212122222222212111122221112212121111211111111111111111111111", "positions_angstrom": [[10.264, 2.8, 5.437], [2.263, 7.018, 6.982], [4.011, 3.751, 10.622], [8.279, 7.236, 13.505], [3.546, 6.369, 10.976], [3.798, 2.827, 8.227], [10.419, 5.594, 7.477], [8.931, 3.667, 5.946], [3.517, 6.931, 5.979], [7.57, 5.477, 11.055], [6.847, 4.534, 14.839], [3.621, 2.426, 9.785], [7.682, 3.879, 11.27], [7.603, 0.349, 14.752], [2.628, 7.058, 8.562], [5.298, 7.05, 7.803], [6.586, 6.3, 8.395], [7.187, 8.36, 13.871], [7.691, 7.498, 8.46], [8.854, 6.25, 10.431], [1.378, 5.684, 6.799], [1.491, 1.373, 11.622], [3.123, 9.941, 13.586], [9.298, 2.397, 9.939], [0.454, 0.239, 11.075], [4.754, 1.205, 6.285], [3.985, 2.627, 6.622], [6.836, 1.766, 9.798], [0.65, 2.47, 12.566], [5.816, 10.239, 8.256], [1.142, 0.468, 6.068], [2.119, 8.664, 13.742], [9.658, 3.0, 8.508], [6.412, 9.849, 10.785], [2.437, 2.69, 6.074], [2.437, 4.564, 12.712], [10.167, 6.987, 8.254], [5.386, 5.054, 14.145], [2.122, 2.103, 10.34], [2.513, 0.664, 12.64], [7.506, 3.908, 5.16], [1.961, 8.67, 10.509], [5.903, 0.413, 9.737], [3.308, 9.922, 7.378], [8.482, 6.552, 15.011], [5.055, 7.336, 6.215], [0.66, 9.522, 9.985], [9.073, 7.423, 9.343], [6.406, 5.751, 9.932], [8.062, 1.37, 12.152], [9.703, 8.773, 9.984], [3.728, 4.913, 11.691], [1.452, 8.335, 6.474], [1.031, 9.946, 8.474], [2.277, 7.072, 10.172], [4.435, 1.072, 10.096], [5.306, 8.948, 5.992], [1.057, 6.397, 10.96], [7.523, 6.136, 12.545], [5.923, 6.235, 5.35], [10.247, 4.506, 8.66], [1.723, 9.815, 7.052], [6.281, 4.722, 5.921], [6.855, 5.044, 7.41], [4.933, 3.802, 5.993], [8.547, 2.899, 7.329], [9.44, 5.187, 6.256], [0.447, 2.175, 7.922], [0.943, 2.064, 6.353], [4.836, 10.209, 6.95], [1.234, 3.734, 13.55], [7.943, 2.32, 10.845], [10.335, 2.551, 18.857], [7.068, 0.571, 16.638], [0.582, 6.422, 23.777], [0.577, 8.863, 23.838], [9.331, 2.476, 23.416], [2.327, 6.471, 21.818], [4.077, 6.42, 23.775], [2.328, 1.223, 21.834], [2.328, 7.717, 23.407], [3.377, 4.103, 18.994], [3.742, 3.778, 17.168], [9.328, 9.196, 22.025], [2.367, 5.982, 18.473], [5.83, 2.475, 23.416], [3.735, 2.378, 19.841], [5.853, 2.14, 19.91], [9.653, 7.825, 12.97], [9.034, 4.12, 18.864], [5.825, 6.475, 21.817], [1.683, 2.971, 14.904], [0.581, 5.058, 22.3], [2.328, 3.941, 22.019], [7.579, 8.864, 23.84], [0.579, 3.62, 23.834], [4.518, 3.913, 14.891], [9.328, 7.719, 23.408], [10.455, 5.179, 19.912], [4.141, 5.426, 20.254], [4.632, 9.74, 13.169], [9.023, 6.273, 18.034], [9.336, 2.697, 14.954], [5.936, 9.397, 19.284], [4.079, 10.31, 22.316], [8.795, 0.76, 17.645], [9.331, 6.471, 21.821], [0.537, 6.286, 17.592], [7.58, 10.311, 22.318], [5.83, 3.946, 22.021], [7.58, 1.178, 23.793], [2.329, 2.473, 23.416], [0.579, 10.31, 22.317], [9.332, 3.941, 22.017], [7.582, 5.058, 22.298], [0.582, 1.176, 23.793], [4.077, 8.862, 23.836], [9.242, 1.01, 19.635], [4.08, 1.176, 23.792], [7.55, 10.386, 20.226], [0.169, 0.275, 15.436], [2.104, 1.32, 17.364], [0.46, 0.06, 20.164], [5.83, 9.2, 22.029], [7.582, 3.62, 23.831], [5.829, 1.227, 21.834], [5.828, 7.718, 23.407], [5.889, 0.833, 18.493], [5.808, 4.003, 16.673], [0.474, 7.68, 19.303], [4.078, 5.057, 22.299], [2.328, 9.196, 22.025], [7.732, 5.293, 20.156], [9.33, 1.222, 21.835], [2.455, 9.126, 18.352], [7.577, 6.423, 23.771], [3.187, 0.069, 15.117], [9.163, 7.033, 19.867], [7.264, 7.803, 19.627], [6.399, 9.21, 17.19], [4.078, 3.619, 23.832], [8.898, 4.548, 15.409], [2.613, 7.622, 19.6], [5.95, 6.128, 19.461], [4.247, 10.216, 20.234], [0.898, 7.487, 16.176], [0.985, 6.921, 13.003], [4.66, 7.76, 19.341], [0.152, 4.925, 13.88], [9.429, 0.982, 13.843], [0.208, 2.078, 16.642], [7.856, 2.622, 19.796], [6.583, 7.446, 15.887], [5.143, 6.513, 14.755], [6.569, 10.092, 12.825], [10.42, 4.44, 16.887], [5.087, 4.969, 12.565], [6.034, 6.019, 17.451], [3.464, 2.127, 15.738], [5.732, 2.025, 16.265], [1.655, 9.492, 16.175], [5.587, 3.93, 18.898], [2.422, 0.607, 19.39], [7.891, 3.86, 17.113]]}, "structure_after_r2SCAN": {"cell_angstrom": [10.5, 10.5, 29.0], "elements": "O Si O Si O O Si Si O Si O Si O O O O Si O O O O Si Si O O O Si O O O O O Si O O O O Si O O O O Si O O Si Si Si O O O Si O O Si O O O O O O Si Si O O O O O Si Si Si Si O Hf O O Hf O O O Hf Hf O O O Hf O Hf O Hf O O Hf O O O O Hf O O O O O Hf Hf O O Hf Hf O O Hf Hf O Hf O O Hf O O O O O O O O Hf O Hf O Hf O O O O O O Hf O O O Hf Hf Hf O O Lu O O Lu Yb O Yb O Lu O O O Lu O Yb O Yb O", "tags": "00111000011111000101011110011001010101110110101111110011011000000000001111222222211212111121222212111111212122222222212111122221112212121111211111111111111111111111", "positions_angstrom": [[10.264, 2.8, 5.437], [2.263, 7.018, 6.982], [3.978, 3.719, 10.622], [8.298, 7.284, 13.417], [3.522, 6.393, 10.902], [3.798, 2.827, 8.227], [10.419, 5.594, 7.477], [8.931, 3.667, 5.946], [3.517, 6.931, 5.979], [7.582, 5.476, 11.02], [6.831, 4.588, 14.611], [3.606, 2.413, 9.762], [7.699, 3.886, 11.266], [7.668, 0.324, 14.595], [2.628, 7.058, 8.562], [5.298, 7.05, 7.803], [6.586, 6.3, 8.395], [7.16, 8.378, 13.742], [7.691, 7.498, 8.46], [8.865, 6.239, 10.394], [1.378, 5.684, 6.799], [1.448, 1.413, 11.531], [3.156, 10.019, 13.446], [9.294, 2.382, 9.929], [0.397, 0.26, 11.06], [4.754, 1.205, 6.285], [3.985, 2.627, 6.622], [6.801, 1.82, 9.753], [0.632, 2.536, 12.441], [5.816, 10.239, 8.256], [1.142, 0.468, 6.068], [2.151, 8.745, 13.674], [9.658, 3.0, 8.508], [6.464, 9.879, 10.729], [2.437, 2.69, 6.074], [2.454, 4.61, 12.665], [10.167, 6.987, 8.254], [5.376, 5.13, 13.948], [2.086, 2.086, 10.234], [2.496, 0.718, 12.529], [7.506, 3.908, 5.16], [1.93, 8.694, 10.512], [5.902, 0.444, 9.708], [3.308, 9.922, 7.378], [8.468, 6.598, 14.92], [5.055, 7.336, 6.215], [0.627, 9.534, 9.974], [9.071, 7.43, 9.328], [6.405, 5.742, 9.921], [8.008, 1.368, 12.086], [9.674, 8.79, 9.968], [3.714, 4.948, 11.607], [1.452, 8.335, 6.474], [1.031, 9.946, 8.474], [2.239, 7.1, 10.159], [4.429, 1.067, 10.098], [5.306, 8.948, 5.992], [1.037, 6.437, 10.994], [7.563, 6.159, 12.495], [5.923, 6.235, 5.35], [10.247, 4.506, 8.66], [1.723, 9.815, 7.052], [6.281, 4.722, 5.921], [6.855, 5.044, 7.41], [4.933, 3.802, 5.993], [8.547, 2.899, 7.329], [9.44, 5.187, 6.256], [0.447, 2.175, 7.922], [0.943, 2.064, 6.353], [4.836, 10.209, 6.95], [1.206, 3.792, 13.416], [7.921, 2.341, 10.798], [10.268, 2.613, 18.615], [7.007, 0.666, 16.412], [0.479, 6.502, 23.413], [0.474, 8.944, 23.475], [9.228, 2.556, 23.052], [2.224, 6.551, 21.454], [3.974, 6.501, 23.412], [2.226, 1.304, 21.47], [2.224, 7.797, 23.044], [3.286, 4.139, 18.667], [3.733, 3.885, 16.863], [9.225, 9.276, 21.662], [2.26, 6.008, 18.125], [5.727, 2.556, 23.052], [3.68, 2.456, 19.567], [5.773, 2.255, 19.599], [9.673, 7.908, 12.924], [8.969, 4.174, 18.594], [5.722, 6.555, 21.454], [1.612, 3.024, 14.781], [0.478, 5.139, 21.936], [2.225, 4.022, 21.655], [7.476, 8.944, 23.477], [0.476, 3.701, 23.471], [4.51, 3.941, 14.611], [9.225, 7.8, 23.045], [10.378, 5.271, 19.627], [4.009, 5.509, 19.907], [4.638, 9.762, 12.991], [8.956, 6.324, 17.716], [9.28, 2.672, 14.815], [5.848, 9.462, 18.988], [3.976, 10.39, 21.953], [8.742, 0.824, 17.37], [9.228, 6.552, 21.458], [0.451, 6.323, 17.24], [7.477, 10.392, 21.955], [5.727, 4.027, 21.657], [7.477, 1.259, 23.43], [2.226, 2.554, 23.053], [0.476, 10.391, 21.953], [9.229, 4.022, 21.653], [7.479, 5.138, 21.934], [0.479, 1.257, 23.429], [3.974, 8.942, 23.473], [9.16, 1.078, 19.327], [3.977, 1.256, 23.428], [7.486, 10.437, 19.898], [0.235, 0.305, 15.208], [2.168, 1.591, 17.189], [0.363, 0.104, 19.834], [5.727, 9.28, 21.665], [7.479, 3.701, 23.467], [5.726, 1.308, 21.47], [5.725, 7.798, 23.044], [5.819, 0.908, 18.232], [5.774, 4.081, 16.414], [0.396, 7.726, 18.914], [3.975, 5.138, 21.936], [2.225, 9.277, 21.662], [7.645, 5.371, 19.824], [9.227, 1.303, 21.472], [2.367, 9.171, 18.004], [7.474, 6.504, 23.408], [3.232, 0.148, 14.974], [9.083, 7.109, 19.512], [7.17, 7.865, 19.298], [6.339, 9.302, 16.937], [3.975, 3.699, 23.469], [8.855, 4.543, 15.163], [2.531, 7.644, 19.232], [5.85, 6.202, 19.162], [4.141, 10.264, 19.902], [0.862, 7.419, 15.738], [0.973, 6.974, 13.028], [4.56, 7.826, 18.991], [0.077, 4.947, 13.736], [9.455, 1.031, 13.662], [0.216, 2.11, 16.438], [7.777, 2.691, 19.499], [6.553, 7.505, 15.715], [5.09, 6.549, 14.634], [6.585, 10.126, 12.74], [10.35, 4.461, 16.658], [5.14, 5.104, 12.366], [5.991, 6.072, 17.195], [3.442, 2.231, 15.483], [5.694, 2.099, 16.002], [1.669, 9.428, 15.851], [5.495, 4.017, 18.616], [2.339, 0.669, 19.109], [7.822, 3.915, 16.888]]}, "run_times": ["melt and quench of 2 cells with the learned potential PET-MAD, 64 runs (164 atoms): 2,031 to 5,452 s each on 4 vCPUs (AMD EPYC, Intel Xeon).", "r²SCAN relaxation in VASP, 128 runs (164 atoms): 2,058 to 8,592 s each on 16 vCPUs (AMD EPYC, Intel Xeon).", "HSE06 single point in VASP, 4 runs (164 atoms): 1,301 to 2,022 s each on 16 vCPUs (AMD EPYC, Intel Xeon)."]}